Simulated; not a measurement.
{"formula": "Cs3K2ScF9", "space_group": "P-3m1", "property": "magnetic ordering temperature, exchange couplings and magnons", "method": {"name": "r²SCAN linear response, with a classical Monte Carlo", "program": "The DFT code and UppASD 6.0.2", "known_error": "Our tests had too few crystals with such spins to give its error, but a weak ferromagnet's temperature can be over ten times too high."}, "notes": ["These values belong to the calculated collinear order, which may well not be the real one, and another order would have others.", "The spins are turned slightly, with all the electrons free to relax, and the energy is mapped on E = −Σ J e·e over pairs of unit vectors, so a positive J favours parallel spins.", "The response is on a k-mesh of 288 points, with 162 empty bands and a smearing of 0.1 eV.", "The Curie–Weiss temperature is much rougher than an ordering temperature, and can have the wrong sign where couplings compete.", "A coupling's neighbours are the number of such pairs that an atom of its first site has, on average.", "An element's sites are numbered as they come in the structure.", "The remaining notes are on the crystal's structure and ground state.", "r²SCAN can give a metal moments that are too large, or that the real one lacks, and can choose the wrong order."], "caution": "Some of these results are doubtful; see the notes after them.", "structure": {"cell": {"a": 6.527, "c": 8.407}, "sites": [["Cs", "1a", 0, 0, 0], ["Cs", "2d", "1/3", "2/3", 0.3283], ["K", "2d", "1/3", "2/3", 0.7974], ["Sc", "1b", 0, 0, 0.5], ["F", "3e", 0.5, 0, 0], ["F", "6i", 0.1457, 0.8543, 0.6384]], "relaxed_in": "r²SCAN", "starting_structure": "a calculated one from the Alexandria database"}, "values": {"curie_temperature_K": 50, "mean_field_temperature_K": 133, "curie_weiss_temperature_K": 133, "model_keeps_the_order": true, "magnon_bandwidth_meV": 336, "mean_spins_with_what_they_induce_μB": {"F1": 0.33}, "chief_couplings": [{"pair": "F1–F1", "distance_Å": 3.26, "neighbours": 4, "J_meV": 8.8}, {"pair": "F1–F1", "distance_Å": 5.65, "neighbours": 4, "J_meV": -0.8}, {"pair": "F1–F1", "distance_Å": 6.53, "neighbours": 4, "J_meV": 0.5}, {"pair": "F1–F1", "distance_Å": 6.53, "neighbours": 2, "J_meV": 0.1}]}, "ground_state": {"method": "r²SCAN", "program": "dft", "energy_above_hull_meV_per_atom": 61, "magnetic_order": "ferromagnetic", "kind_of_order_is_decided_in_this_method": false}, "notes_on_the_results": {"notes": ["No d or f shell in it has a moment of over 0.25 μB, so the model takes the atoms with the largest moments for its spins. Such moments needn't act as rigid spins, so its temperatures may be far off.", "An oxide or a halide without a gap is often a false metal, whose couplings can be far from the real crystal's.", "In this calculation it is a metal.", "All of one atom's couplings add up to: F1 +34.3 meV. The model fades them out between 7 and 14 Å, and each sum is of the faded ones, though the chief couplings are given whole.", "In the model this order is stable against every small turn, so no spiral, canting or other order lies lower.", "In one direction its order has next to no stiffness, since its layers or chains are hardly coupled or since couplings cancel, and a lone layer or chain of such spins never quite orders. So the Monte Carlo's figure is only an estimate: the temperature at which the order spreads across the finite sample that was simulated, or across one of its layers. Whether and where the real crystal orders would depend on its anisotropy and on quantum fluctuations, which are left out.", "The magnons are from linear spin-wave theory without anisotropy, and some spins twist almost freely, at least in one direction, so no stiffness is given for the long waves. The higher magnons would be broadened by the electrons' spin flips. The model holds these small moments at a fixed size, so its magnons may be far off.", "Moments this small change their size as they turn, which the model leaves out, so the temperatures may be wrong by a factor of two or more.", "The remaining notes are on the crystal's structure and ground state.", "The magnetic order is undecided, since the lowest states are too close to rank with confidence.", "The ground state's Fermi level lies less than 0.1 eV below a gap of about 7.4 eV, with 1 hole between them for every 15 atoms. The crystal's carriers and moments are those of holes in its anions' p bands. A functional without exact exchange spreads such holes too far, and so can a hybrid on the same symmetric structure. A real crystal would probably trap them, on single anions or in bonds between two, and not be a magnetic metal."]}, "run_times": {"this_property": ["r²SCAN single point (15 atoms, 4×4×4 k-mesh, spin-polarised, light settings): 10 s on 4 vCPUs (Intel Xeon).", "r²SCAN single point with exchange couplings (15 atoms, 288 k-points, spin-polarised): 9.1 min on 16 vCPUs (Intel Xeon).", "UppASD, classical Heisenberg Monte Carlo temperature scan with the model's ground state and spin waves (3 spins and 150 couplings per cell, supercells of some thousands of spins): 42 s on 16 vCPUs (AMD EPYC).", "Together these used 2.6 vCPU-hours."]}}